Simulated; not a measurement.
{"formula": "BaBi2O5", "space_group": "Cmcm", "property": "surface energy and work function", "of": {"face": "(1 0 0)", "termination": "BaBi2O5, with BaBi2O5 at 2.15 Å beneath it as cut"}, "method": {"name": "r²SCAN on a slab", "program": "dft", "known_error": "In our r²SCAN tests, work functions were 0.2 eV too low on average and up to 0.7 (37 faces of 16 crystals), and five elements' mean surface energies within 21% of measurement; compounds' are untested."}, "notes": ["The surface stress is rough: in our test on one face of a metal, it went from 0.8 to 1.9 N/m with the mesh and the thickness.", "The cut breaks 6.1 Ba–O (2.71 Å) and 6.1 Bi–O (2.26 Å) bonds per nm², for the two new faces together.", "The slab is bare and stoichiometric. A learned potential (PET-OMat) chose its cut and starting positions, from which r²SCAN relaxed it, with its middle held. A reconstruction may have been missed, and no other thickness was tried.", "The values leave out spin–orbit coupling."], "caution": "Some of these results are doubtful; see the notes after them.", "structure": {"cell": {"a": 4.299, "b": 11.765, "c": 11.184}, "sites": [["Ba", "4c", 0, 0.0956, 0.25], ["Bi", "8f", 0, 0.3629, 0.0569], ["O", "4c", 0, 0.3268, 0.25], ["O", "8f", 0, 0.1778, 0.5104], ["O", "8f", 0, 0.4522, 0.611]], "relaxed_in": "r²SCAN", "starting_structure": "a calculated one from the Alexandria database", "slab": {"atoms": 80, "thickness_A": 10.7, "surface_cell": {"a": 11.18, "b": 11.77, "gamma": 90.0}}}, "values": {"surface_energy_J_per_m2": 0.64, "work_function_eV": 4.39, "tensile_surface_stress_averaged_over_directions_N_per_m": 0.9, "outer_atoms_move_out_from_slab_middle_A": {"Ba": -0.13, "Bi": -0.09, "O": -0.06}}, "ground_state": {"method": "r²SCAN", "program": "dft", "energy_above_hull_meV_per_atom": 79, "magnetic_order": "none"}, "notes_on_the_results": {"notes": ["Relaxed in a learned potential, the crystal itself gains a little by distorting, which may have lowered this surface energy by up to 0.06 J/m².", "The remaining notes are on the crystal's structure and ground state.", "Learned potentials relaxed some other structures of this formula and put them higher, and DFT didn't calculate them, so one may still be lower.", "The ground state's bands, in r²SCAN, touch or overlap only slightly, and that functional can close a real gap."]}, "run_times": {"this_property": ["The learned potential PET-OMat, first guess at the structure, which DFT may not use (16 atoms): 8 s on 4 vCPUs (AMD EPYC).", "The learned potential PET-OMat, screening and relaxations of candidate slabs, 4 runs (at most 112 atoms): from 57 s (1 face) to 6.3 min (13 faces) on 16 vCPUs, summing to 11 min.", "r²SCAN relaxation in a fixed cell, 5 runs (cell with vacuum): from 33 s (32 atoms, 36 k-points, 5 steps) to 83 s (80 atoms, 16 k-points, 6 steps) on 16 vCPUs (AMD EPYC), summing to 4.4 min.", "r²SCAN single point, 8 runs: from 27 s (32 atoms, 65 k-points, cell with vacuum) to 75 s (16 atoms, 775 k-points) on 16 vCPUs (AMD EPYC), summing to 6.9 min.", "Together these used 5.9 vCPU-hours.", "These runs were for 5 cuts of its faces together."]}}